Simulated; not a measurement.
{"formula": "ZrTi2NbN4", "space_group": "P2/m", "property": "orbital make-up of the electronic states", "method": {"name": "r²SCAN, with Löwdin's projections of the states", "program": "our DFT code", "known_error": "In our tests on 61 crystals, our DFT code and VASP agreed within 0.05 eV on a centre and 1 point on a share nine times in ten, but another choice of orbitals often changes a share by 10 to 60% of itself, and typically moves a centre by 0.1 eV, or by 0.3 for an early metal's d and 0.7 for a metal's p."}, "notes": ["Our DFT code projects the states on free atoms' orbitals, made orthogonal by Löwdin's method, and our own script averages over energy, so counts and shares are approximate.", "A shell's centre is the mean energy of the middle 80% of its filled states, over all its element's atoms, and its marks are the means around their 10% and 90% points. Its count includes its share of the bonds, so a formally empty shell has one too.", "What a shell has below the lowest energy that is counted, as in the 2s bands of N, O and F, is left out, so its count can be short.", "Energies are from the Fermi level, and states are counted down to −12 eV. A shell may have gaps between its marks, so its centre is a mean and needn't be a level. Weight in a distant band can pull a mark far out, and the centre too.", "Densities of states are of both spins, and are converged to about 5%, except beside narrow peaks and in dips. Those at the Fermi level are averaged over about 0.1 eV, so beside a steep edge they take in its tail.", "The rest of the states lies in shells that aren't named, such as most elements' outer s, or in no orbital, as between the atoms. Most metals' empty p shells aren't projected on, so their neighbours' counts and shares take in part of that weight."], "structure": {"cell": {"a": 5.334, "b": 3.081, "c": 5.383, "beta": 109.41}, "sites": [["Zr", "1a", 0, 0, 0], ["Ti", "1f", 0, 0.5, 0.5], ["Ti", "1g", 0.5, 0, 0.5], ["Nb", "1e", 0.5, 0.5, 0], ["N", "2m", 0.2464, 0, 0.7328], ["N", "2n", 0.2578, 0.5, 0.2682]], "relaxed_in": "r²SCAN", "starting_structure": "a calculated one from the Alexandria database"}, "values": {"filled_shells": {"Zr 4d": {"electrons_per_atom": 2.5, "centre_eV": -4.59, "lower_mark_eV": -7.2, "upper_mark_eV": -0.7}, "Ti 3d": {"electrons_per_atom": 2.4, "centre_eV": -4.07, "lower_mark_eV": -6.8, "upper_mark_eV": -0.4}, "Nb 4d": {"electrons_per_atom": 3.5, "centre_eV": -4.01, "lower_mark_eV": -7.1, "upper_mark_eV": -0.4}, "N 2p": {"electrons_per_atom": 4.2, "centre_eV": -5.6, "lower_mark_eV": -7.2, "upper_mark_eV": -3.5}}, "states_at_the_fermi_level_per_eV_per_atom": 0.42, "mean_states_per_eV_per_atom_in_ranges_from_the_fermi_level": {"−1.5 to 0 eV": 0.3, "−0.3 to 0 eV": 0.39, "0 to 0.3 eV": 0.44, "0 to 1.5 eV": 0.64}, "shares_at_the_fermi_level_percent": {"Ti 3d": 45, "Nb 4d": 26, "N 2p": 15, "Zr 4d": 11, "the rest": 3}, "states_at_the_fermi_level_per_eV_per_atom_of_its_element": {"Zr 4d": 0.38, "Ti 3d": 0.75, "Nb 4d": 0.87, "N 2p": 0.13}}, "ground_state": {"method": "r²SCAN", "program": "our DFT code", "energy_above_hull_meV_per_atom": 82, "magnetic_order": "none"}, "notes_on_the_results": {"notes": ["Within 1.5 eV of the Fermi level the density of states, per eV and atom and averaged over about 0.1 eV, is highest (1.15) at the upper end of that range. Within 1.5 eV of the Fermi level it is lowest (0.20) at the lower end of that range."]}, "run_times": {"this_property": ["Our DFT code, r²SCAN single point with density of states (8 atoms, 588 k-points, 3,549-point k-mesh for the density of states): 46 s on 16 vCPUs (Intel Xeon)."]}}